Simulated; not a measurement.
{"material": "amorphous SiO₂/largely crystalline HfO₂ with an oxide layer of 75% Tm and 25% C", "family": "dipole layers between amorphous silica and largely crystalline hafnia", "design": {"dopant": "Tm", "codopant": "C", "share": 25}, "added_cations_1e14_per_cm2": {"C": 1.81, "Tm": 5.44}, "method": "Learned potentials made this structure. NEP89 quenched the two films, and PET-MAD relaxed them, and then, with every mass set to 25 u, melted the middle of the stack at 5000 K, held it at 3200 K for 4.5 ps, cooled it to 1400 K in 9 ps and then to 100 K, and relaxed it. r²SCAN in our DFT code at 500 eV (PAW, Γ point, dipole correction) then relaxed it for up to 12 steps, towards 0.12 eV/Å. Atoms tagged 0 stayed where the potentials put them, and those tagged 2 moved as one body. The undoped stacks' and crystalline oxides' values were calculated beforehand in our DFT code, with the same PAW files. A threshold shift is the vacuum step of a blank, which is the same stack with a layer of HfO₂, less this stack's. The learned potential is poor for open 4f shells, so it melted Lu in place of Tm, and only the DFT relaxation tells the two apart. There Tm is trivalent, with its 4f electrons held in the core, so their levels are left out of the gap. In trials with C alone, no chain of bonds joined the silica to the hafnia in 12 of 16 cells. The shift of such a cell is that of two separate faces with the oxide between them, and not of a bonded gate stack. About half of the carbon was free CO₂.", "check_against_measurements": "This method missed its check: for six elements, differences between mean shifts were 0.32 V off, where 0.25 was allowed and predicting no change gives 0.44. That supports a large change's direction, and not its size. The other quantities are unchecked. No measured shift was compared for C. No measured shift was compared for Tm.", "limits": "There is no silicon channel, gate metal or fixed charge, and the layer was put at the interface by hand. The potentials have no explicit long-range electrostatics. PET-MAD's energies favour large dipoles more than r²SCAN's do, so it probably exaggerates differences between layers. The slab's free faces can set its gap. The melt's height is fixed by an assumed volume for each oxide, which the added thickness mostly repeats.", "note": "This is one small glass. Its step scatters from glass to glass by 0.6 to 1.2 V, depending on the layer, so only the mean of many is a prediction. A state's shares are as our DFT code divides it among the atoms, and another division would give other shares.", "caution": "Some of these results are doubtful; see the notes after them.", "zero_of_the_shifts": "The blank only adds HfO₂ to HfO₂, which should shift nothing, yet its vacuum step lies 0.26 ± 0.05 V from that of the stack with no layer, for an unknown cause. So the zero of these shifts is unsure by about that much, and those from the blank were mostly more negative than the measured ones.", "threshold_shift_of_all_cells_V": {"mean": -0.318, "standard_error": 0.092, "cells": 124, "mean_from_the_stack_with_no_layer": -0.047}, "r2SCAN": {"vacuum_step_hafnia_less_silica_eV": 0.791, "slab_gap_eV": 3.19, "highest_filled_state_shares": {"O": 0.95, "Si": 0.0, "Hf": 0.04, "C": 0.0, "Tm": 0.0}, "lowest_empty_state_shares": {"O": 0.69, "Si": 0.22, "Hf": 0.04, "C": 0.0, "Tm": 0.05}, "threshold_shift_V": -1.675, "largest_force_left_eV_per_angstrom": 0.106, "dopants": {"C": {"effective_coordination_number": 2.94, "oxygen_bond_angstrom": 1.282, "share_of_its_oxygens_on_Si": 0.0, "share_of_its_oxygens_on_Hf": 1.0}, "Tm": {"effective_coordination_number": 4.88, "oxygen_bond_angstrom": 2.184, "share_of_its_oxygens_on_Si": 0.28, "share_of_its_oxygens_on_Hf": 0.84}}, "Si_O_Si_bridges": 43, "oxygens_on_one_Si": 10, "O_O_bonds": 0}, "structure_from_the_learned_potentials": {"cell_angstrom": [10.5, 10.5, 29.0], "elements": "O Si O O O O Si O O O Si O O Si O O Si Si Si O O Si O O O Si Si O Si O O O Si O O Si Si O O Si O Si O Si O O O O Si Si O O Si O O Si O O Si O O O O O O O Si O O O Si O O O Hf O O O O O Hf O O Hf O O Hf O O O Hf O O O Hf O O O Hf O Hf O O O O O O O O O O O Hf O O Hf Hf Hf O O Hf O O Hf Hf Hf Hf Hf Hf Hf O O O Hf Hf Hf O O O O O O Hf O O C O O C O Tm Tm Tm O O Tm O O O O O Tm O O Tm", "tags": "010010001011001101110100101100110100100110001000000100100001011101101111112212221112112212212112212111222112122222112122222121222111111121111212111111111111111111111", "positions_angstrom": [[7.891, 5.193, 6.27], [8.359, 2.123, 11.24], [6.822, 0.282, 7.999], [1.609, 0.13, 7.95], [1.876, 1.736, 10.2], [0.536, 1.276, 5.828], [8.693, 3.921, 6.934], [8.406, 7.182, 7.971], [5.213, 8.936, 11.914], [0.491, 7.145, 7.863], [8.821, 4.663, 10.048], [7.837, 1.811, 9.756], [2.058, 3.404, 5.32], [9.74, 7.282, 8.909], [9.626, 6.107, 10.071], [6.962, 8.953, 10.043], [4.563, 2.6, 8.208], [4.125, 9.367, 10.774], [3.125, 5.402, 11.432], [7.249, 4.714, 10.482], [5.439, 8.671, 7.703], [10.062, 10.152, 10.455], [3.94, 5.146, 5.181], [1.858, 6.798, 5.59], [2.904, 5.743, 9.876], [4.308, 0.776, 5.879], [6.039, 5.717, 10.768], [3.676, 8.143, 9.781], [6.03, 9.64, 8.853], [7.02, 7.79, 5.797], [7.777, 8.841, 12.842], [3.625, 1.958, 12.271], [7.302, 1.797, 8.265], [9.73, 8.781, 9.604], [4.41, 7.724, 5.435], [0.564, 7.515, 6.267], [6.756, 8.483, 11.638], [9.622, 7.086, 5.639], [4.414, 2.258, 5.131], [2.998, 2.604, 10.935], [7.261, 2.383, 12.368], [1.221, 1.483, 8.752], [6.127, 2.892, 8.306], [3.434, 6.524, 5.917], [6.71, 6.859, 11.663], [3.928, 3.719, 7.254], [5.436, 10.142, 5.522], [4.317, 1.161, 7.471], [8.194, 6.815, 6.39], [3.628, 3.622, 5.665], [8.135, 2.38, 6.981], [2.62, 6.622, 12.352], [0.884, 2.815, 6.249], [3.536, 6.479, 7.527], [10.309, 0.842, 9.352], [1.424, 10.497, 6.328], [8.848, 4.271, 8.494], [2.868, 0.084, 5.592], [5.616, 8.594, 6.086], [9.365, 3.444, 11.0], [0.703, 9.109, 6.009], [4.871, 1.591, 17.876], [2.376, 3.986, 11.579], [4.86, 10.375, 9.736], [10.112, 3.799, 6.16], [4.068, 2.836, 9.738], [3.89, 6.716, 9.054], [1.507, 2.741, 7.765], [4.787, 5.035, 11.651], [0.404, 9.477, 11.699], [3.907, 8.708, 15.509], [5.418, 6.241, 9.377], [3.108, 7.31, 15.766], [3.866, 9.686, 16.762], [10.094, 0.642, 22.34], [8.346, 10.026, 22.053], [6.577, 3.126, 19.342], [6.594, 9.704, 23.865], [8.345, 7.303, 21.861], [8.341, 2.053, 21.853], [1.94, 8.454, 12.747], [8.331, 5.212, 17.9], [0.416, 0.907, 14.627], [4.843, 8.557, 23.442], [0.736, 1.353, 17.907], [6.869, 0.655, 20.032], [1.342, 8.559, 23.446], [1.342, 4.78, 22.055], [0.551, 8.422, 14.147], [4.843, 10.027, 22.05], [8.342, 3.304, 23.439], [4.732, 1.693, 14.587], [8.344, 4.778, 22.053], [1.046, 9.604, 16.877], [0.798, 2.076, 19.784], [3.094, 2.011, 23.809], [3.098, 7.263, 23.818], [9.299, 7.438, 16.085], [6.593, 5.892, 22.344], [2.883, 0.87, 19.693], [4.907, 6.076, 15.935], [10.018, 3.419, 19.894], [4.841, 4.779, 22.054], [6.59, 7.264, 23.813], [6.592, 2.012, 23.807], [2.512, 3.489, 19.47], [5.306, 6.734, 17.718], [4.839, 7.304, 21.858], [6.688, 8.531, 19.66], [4.841, 2.053, 21.853], [10.09, 2.01, 23.812], [1.342, 10.028, 22.052], [3.093, 0.642, 22.338], [1.34, 7.306, 21.863], [3.391, 6.147, 19.905], [4.461, 2.886, 16.203], [8.344, 8.556, 23.444], [9.824, 0.689, 16.54], [3.092, 9.705, 23.866], [1.34, 2.055, 21.856], [4.842, 3.304, 23.439], [10.095, 9.703, 23.869], [10.09, 7.261, 23.821], [2.344, 5.182, 18.508], [10.092, 5.894, 22.347], [8.05, 4.382, 16.294], [1.341, 3.306, 23.441], [6.595, 0.641, 22.338], [3.092, 5.894, 22.346], [8.288, 9.687, 19.792], [10.175, 6.102, 20.059], [2.718, 1.753, 16.206], [8.385, 0.017, 17.972], [2.553, 0.393, 17.689], [5.347, 7.107, 19.643], [0.656, 7.747, 16.156], [6.592, 4.452, 23.867], [6.914, 5.888, 15.396], [1.187, 5.739, 15.88], [6.552, 5.768, 20.288], [10.036, 0.519, 20.282], [10.092, 4.451, 23.869], [6.977, 1.656, 18.117], [3.091, 4.452, 23.869], [4.683, 4.356, 14.705], [10.389, 7.072, 19.257], [8.649, 2.298, 16.883], [3.133, 9.414, 14.204], [0.455, 4.745, 16.258], [2.855, 9.834, 11.591], [8.219, 4.419, 19.796], [7.595, 8.054, 15.057], [5.35, 3.014, 13.116], [0.839, 6.878, 18.326], [8.611, 10.006, 15.314], [9.645, 10.108, 13.509], [3.732, 4.648, 17.154], [9.971, 4.384, 15.515], [9.128, 0.637, 11.529], [0.752, 4.173, 17.345], [5.395, 8.11, 15.173], [2.672, 1.034, 14.194], [6.396, 3.209, 16.573], [9.774, 8.166, 19.261], [4.443, 2.544, 19.78]]}, "structure_after_r2SCAN": {"cell_angstrom": [10.5, 10.5, 29.0], "elements": "O Si O O O O Si O O O Si O O Si O O Si Si Si O O Si O O O Si Si O Si O O O Si O O Si Si O O Si O Si O Si O O O O Si Si O O Si O O Si O O Si O O O O O O O Si O O O Si O O O Hf O O O O O Hf O O Hf O O Hf O O O Hf O O O Hf O O O Hf O Hf O O O O O O O O O O O Hf O O Hf Hf Hf O O Hf O O Hf Hf Hf Hf Hf Hf Hf O O O Hf Hf Hf O O O O O O Hf O O C O O C O Tm Tm Tm O O Tm O O O O O Tm O O Tm", "tags": "010010001011001101110100101100110100100110001000000100100001011101101111112212221112112212212112212111222112122222112122222121222111111121111212111111111111111111111", "positions_angstrom": [[7.891, 5.193, 6.27], [8.475, 2.098, 11.204], [6.822, 0.282, 7.999], [1.609, 0.13, 7.95], [1.85, 1.697, 10.206], [0.536, 1.276, 5.828], [8.693, 3.921, 6.934], [8.406, 7.182, 7.971], [5.287, 9.051, 11.926], [0.491, 7.145, 7.863], [8.866, 4.654, 10.05], [7.844, 1.823, 9.752], [2.058, 3.404, 5.32], [9.74, 7.282, 8.909], [9.651, 6.11, 10.064], [6.962, 8.918, 10.001], [4.563, 2.6, 8.208], [4.171, 9.394, 10.795], [3.153, 5.323, 11.402], [7.308, 4.705, 10.518], [5.439, 8.671, 7.703], [10.104, 10.135, 10.364], [3.94, 5.146, 5.181], [1.858, 6.798, 5.59], [2.91, 5.726, 9.858], [4.308, 0.776, 5.879], [6.038, 5.655, 10.723], [3.776, 8.105, 9.84], [6.03, 9.64, 8.853], [7.02, 7.79, 5.797], [7.863, 8.736, 12.728], [3.668, 1.909, 12.172], [7.302, 1.797, 8.265], [9.694, 8.8, 9.509], [4.41, 7.724, 5.435], [0.564, 7.515, 6.267], [6.763, 8.454, 11.599], [9.622, 7.086, 5.639], [4.414, 2.258, 5.131], [2.981, 2.58, 10.909], [7.448, 2.336, 12.382], [1.221, 1.483, 8.752], [6.127, 2.892, 8.306], [3.434, 6.524, 5.917], [6.579, 6.847, 11.624], [3.928, 3.719, 7.254], [5.436, 10.142, 5.522], [4.317, 1.161, 7.471], [8.194, 6.815, 6.39], [3.628, 3.622, 5.665], [8.135, 2.38, 6.981], [2.712, 6.537, 12.344], [0.884, 2.815, 6.249], [3.536, 6.479, 7.527], [10.283, 0.855, 9.267], [1.424, 10.497, 6.328], [8.848, 4.271, 8.494], [2.868, 0.084, 5.592], [5.616, 8.594, 6.086], [9.465, 3.422, 10.94], [0.703, 9.109, 6.009], [4.976, 1.423, 17.65], [2.341, 3.945, 11.535], [4.861, 10.39, 9.715], [10.112, 3.799, 6.16], [4.031, 2.825, 9.704], [3.923, 6.687, 9.056], [1.507, 2.741, 7.765], [4.798, 4.92, 11.558], [0.485, 9.405, 11.527], [3.984, 8.497, 15.38], [5.439, 6.14, 9.304], [3.174, 7.118, 15.676], [4.028, 9.47, 16.635], [10.178, 0.497, 22.048], [8.43, 9.881, 21.761], [6.694, 2.973, 19.032], [6.678, 9.559, 23.573], [8.429, 7.157, 21.569], [8.426, 1.907, 21.562], [1.984, 8.348, 12.643], [8.438, 5.003, 17.561], [0.522, 0.732, 14.447], [4.927, 8.411, 23.15], [0.886, 1.181, 17.659], [6.958, 0.491, 19.755], [1.426, 8.413, 23.154], [1.426, 4.634, 21.764], [0.565, 8.266, 13.949], [4.927, 9.882, 21.759], [8.427, 3.158, 23.148], [4.833, 1.486, 14.394], [8.428, 4.632, 21.762], [1.183, 9.399, 16.669], [0.9, 1.919, 19.526], [3.178, 1.866, 23.517], [3.182, 7.117, 23.526], [9.395, 7.215, 15.924], [6.677, 5.746, 22.053], [3.012, 0.718, 19.48], [4.99, 5.872, 15.707], [10.137, 3.276, 19.545], [4.925, 4.634, 21.762], [6.674, 7.118, 23.521], [6.676, 1.866, 23.516], [2.589, 3.325, 19.208], [5.486, 6.546, 17.441], [4.923, 7.158, 21.566], [6.781, 8.372, 19.357], [4.925, 1.907, 21.562], [10.174, 1.865, 23.52], [1.427, 9.882, 21.761], [3.177, 0.497, 22.047], [1.424, 7.16, 21.571], [3.475, 6.002, 19.577], [4.544, 2.682, 16.017], [8.429, 8.41, 23.152], [9.944, 0.519, 16.375], [3.176, 9.559, 23.574], [1.424, 1.91, 21.564], [4.926, 3.158, 23.148], [10.179, 9.557, 23.577], [10.174, 7.115, 23.53], [2.413, 4.991, 18.248], [10.177, 5.748, 22.056], [8.163, 4.158, 15.972], [1.425, 3.16, 23.15], [6.679, 0.495, 22.046], [3.176, 5.748, 22.054], [8.376, 9.518, 19.557], [10.219, 5.934, 19.768], [2.837, 1.532, 16.004], [8.492, -0.157, 17.736], [2.687, 0.192, 17.508], [5.433, 6.96, 19.363], [0.749, 7.543, 15.971], [6.676, 4.306, 23.575], [6.987, 5.677, 15.101], [1.219, 5.58, 15.422], [6.63, 5.616, 19.992], [10.122, 0.364, 19.992], [10.176, 4.306, 23.578], [7.085, 1.471, 17.856], [3.175, 4.306, 23.577], [4.687, 4.165, 14.498], [10.452, 6.891, 18.962], [8.774, 2.125, 16.652], [3.17, 9.212, 14.108], [0.553, 4.56, 15.847], [2.898, 9.859, 11.603], [8.328, 4.288, 19.5], [7.67, 7.87, 14.978], [5.459, 2.866, 13.014], [0.908, 6.662, 18.038], [8.71, 9.812, 15.165], [9.706, 9.968, 13.373], [3.856, 4.454, 16.954], [10.056, 4.145, 15.137], [9.212, 0.601, 11.448], [0.902, 4.011, 16.93], [5.437, 7.898, 14.928], [2.752, 0.858, 14.0], [6.512, 2.97, 16.225], [9.865, 7.996, 18.948], [4.572, 2.445, 19.527]]}, "notes_on_the_results": {"known_limit": "Where our DFT code holds a lanthanide's 4f shell in the core, it uses pslibrary's PAW files with an added f projector. That projector was set by agreement with VASP, so a repeat in VASP isn't wholly independent. "}, "run_times": ["melt and quench of 2 cells with the learned potential PET-MAD, 64 runs (165 atoms): 2,733 to 6,020 s each on 4 vCPUs (AMD EPYC).", "r²SCAN relaxation in our DFT code, 126 runs (165 atoms): 150 to 1,183 s each on 16 vCPUs (AMD EPYC, Intel Xeon).", "HSE06 single point in our DFT code, 4 runs (165 atoms): 540 to 1,807 s each on 16 vCPUs (AMD EPYC, Intel Xeon)."]}